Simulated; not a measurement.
{"formula": "LaPt2CuGa2", "space_group": "Cmmm", "property": "relaxed structure and formation energy", "method": {"name": "r²SCAN", "program": "our DFT code", "known_error": "On alloys and other crystals with few anions or none in our tests, it missed measured formation enthalpies by 0.05 eV per atom and volumes by 1.5% on average. Its competing phases and elements may have used any of our builds. Put on one zero, their energies agreed within 0.13 meV per atom in nine of ten, but about one magnetic run in fifty ended in another state."}, "notes": ["A learned potential took the relaxation's first steps, and DFT finished it. No distortion of lower symmetry was looked for, except any that an order of spins or orbitals brings, so the crystal may be unstable against one.", "The values with spin–orbit coupling rest on a further run, with no atom moved. All the others leave it out. In our tests on six compounds, our DFT code and VASP differed by 0.01 eV per atom on average in the coupling's effect on the formation energy.", "The hull is built from a list of measured and predicted phases of these elements, in the same method. Most of those were relaxed by a learned potential and then loosely by DFT, which in a few left the potential's cell as it was.", "In our tests the cohesive energies of 22 transition metals missed by 0.4 eV per atom on average, and a compound carries its elements' errors in proportion.", "The states at the Fermi level are averaged over about 0.1 eV.", "The formation energy is relative to double hcp La, fcc Pt, fcc Cu and α-Ga.", "Our list of phases has no other structure of this formula, so none was compared."], "values": {"formation_energy_eV_per_atom": -0.805, "energy_above_hull_meV_per_atom": 90, "cohesive_energy_eV_per_atom": 4.95, "band_gap_eV": 0.0, "states_at_fermi_level_per_eV_per_atom": 0.51, "unenhanced_sommerfeld_coefficient_mJ_per_K2_per_mol_of_atoms": 1.19, "density_g_per_cm3": 11.42, "volume_Å3_per_atom": 17.74, "magnetic_order": "none", "formation_energy_with_spin_orbit_eV_per_atom": -0.791, "band_gap_with_spin_orbit_eV": 0.0, "states_at_fermi_level_with_spin_orbit_per_eV_per_atom": 0.5, "dimensions_of_bonding": 3, "is_polar": false, "nearest_neighbours_Å": {"Cu–Ga": 2.49, "Pt–Ga": 2.59, "La–Ga": 3.2}, "neighbours": {"La": "6 Ga (4 at 3.20 and 2 at 3.24 Å), 8 Pt at 3.40 Å, 4 Cu at 3.46 Å and 2 La at 3.98 Å", "Pt": "4 Ga at 2.59 Å, 2 Cu at 2.76 Å, 2 Pt at 2.83 Å and 4 La at 3.40 Å [icosahedron]", "Cu": "4 Ga at 2.49 Å, 4 Pt at 2.76 Å and 4 La at 3.46 Å [icosahedron]", "Ga": "2 Cu at 2.49 Å, 4 Pt at 2.59 Å, 1 Ga at 2.99 Å and 3 La (2 at 3.20 and 1 at 3.24 Å)"}, "shortest_distances_of_other_pairs_Å": {"Cu–Cu": 3.98}, "lowest_mixture_of_other_formulas": [{"formula": "LaPt2Ga2", "space_group": "P4/nmm", "share_of_atoms": 0.833, "formation_energy_eV_per_atom": -1.074, "structure_is_by_analogy": true}, {"formula": "Cu", "share_of_atoms": 0.167}], "energy_above_that_mixture_meV_per_atom": 90}, "structure": {"cell": {"a": 5.654, "b": 9.459, "c": 3.981}, "sites": [["La", "2a", 0, 0, 0], ["Pt", "4f", 0.25, 0.25, 0.5], ["Cu", "2c", 0.5, 0, 0.5], ["Ga", "4i", 0, 0.3421, 0]], "relaxed_in": "r²SCAN", "before_relaxation": {"source": "a calculated one from the Open Quantum Materials Database", "space_group": "Cmmm", "cell": {"a": 5.613, "b": 9.634, "c": 4.006}, "sites": [["La", "2a", 0, 0, 0], ["Pt", "4f", 0.25, 0.25, 0.5], ["Cu", "2c", 0.5, 0, 0.5], ["Ga", "4i", 0, 0.3349, 0]]}}, "notes_on_the_results": {"notes": ["No lower state came from starting with parallel or opposed spins."]}, "run_times": {"relaxation_and_ground_state": ["The learned potential PET-MAD, first guess at the structure, which DFT may not use (6 atoms): 17 s on 4 vCPUs (AMD EPYC).", "Our DFT code, r²SCAN single point, 11 runs: from 6 s (6 atoms, 320 k-points, light settings) to 23 s (6 atoms, 864 k-points) on 4 vCPUs, summing to 2.5 min.", "Our DFT code, r²SCAN single point, 2 runs (12 atoms, spin-polarised, light settings): 8 s (150 k-points) and 13 s (192 k-points) on 16 vCPUs (AMD EPYC).", "Our DFT code, r²SCAN relaxation (6 atoms, 360 k-points, 6 steps): 17 s on 4 vCPUs (AMD EPYC).", "Our DFT code, r²SCAN relaxation (6 atoms, 864 k-points, 4 steps): 15 s on 16 vCPUs (Intel Xeon).", "Our DFT code, r²SCAN single point with band energies (6 atoms, 420 k-points, bands at 326 k-points): 7 s on 16 vCPUs (AMD EPYC).", "Our DFT code, r²SCAN single point with density of states (6 atoms, 150 k-points, 1,200-point k-mesh for the density of states): 18 s on 4 vCPUs (AMD EPYC).", "Our DFT code, r²SCAN+SOC single point with density of states (6 atoms, 150 k-points, 1,200-point k-mesh for the density of states): 21 s on 16 vCPUs (AMD EPYC).", "Together these used 30 vCPU-minutes."]}}